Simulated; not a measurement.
{"formula": "Mn3V2O8", "space_group": "I-4", "property": "refractive index and optical absorption", "method": {"name": "r²SCAN+U by independent particles, moved to HSE06's gap, without excitons, local fields, phonons or spin–orbit coupling", "program": "dft", "known_error": "We have no test on magnets, and in our tests on 54 other crystals with direct gaps over 1.2 eV, it missed the refractive index measured below the gap by 3% on average."}, "notes": ["In a magnet one shift for all transitions is crude, and those within an ion's own shell, which colour many such crystals, are missing.", "The onsets share the error of HSE06's gap. In our tests on 44 magnetic insulators of 3d metals, HSE06 missed the measured gap, mostly an edge of absorption, by 0.7 eV on average, and was usually too wide.", "The remaining notes are on the crystal's structure and ground state.", "In our tests on oxides of divalent Mn or Ni, the gap in r²SCAN with a U was mostly too narrow, by up to 1.8 eV.", "r²SCAN+U can choose the wrong magnetic order, or give one to a crystal that really has none."], "values": {"refractive_index_at_long_wavelengths": 2.2, "electronic_permittivity": 4.84, "refractive_index_at_589_nm": 2.33, "refractive_index_at_589_nm_by_polarisation": {"across c": 2.38, "along c": 2.25}, "birefringence_at_long_wavelengths": 0.104, "birefringence_at_589_nm": 0.129, "abbe_number": 9.7, "onset_of_direct_absorption_at_1_per_μm_eV": 2.93, "onset_above_band_gap_eV": 0.06, "onset_of_direct_absorption_at_10_per_μm_eV": 3.23, "direct_absorption_at_589_nm_per_μm": 0, "efficiency_of_an_ideal_solar_cell_0.5_μm_thick_by_direct_absorption_percent": 5.4}, "structure": {"cell": {"a": 7.005, "c": 19.534}, "sites": [["Mn", "2a", 0, 0, 0], ["Mn", "4e", 0, 0, 0.2726], ["Mn", "4f", 0, 0.5, 0.0246], ["Mn", "8g", 0.2396, 0.245, 0.3733], ["V", "2b", 0, 0, 0.5], ["V", "2c", 0, 0.5, 0.25], ["V", "8g", 0.1504, 0.7529, 0.8759], ["O", "8g", 0.0034, 0.2764, 0.9476], ["O", "8g", 0.0035, 0.199, 0.811], ["O", "8g", 0.043, 0.2727, 0.1009], ["O", "8g", 0.0514, 0.2251, 0.6449], ["O", "8g", 0.0471, 0.2943, 0.2948], ["O", "8g", 0.0536, 0.2047, 0.4553]], "relaxed_in": "r²SCAN+U (U = 1.7 eV on Mn and 1 eV on V)", "starting_structure": "a calculated one from the Materials Project"}, "ground_state": {"method": "r²SCAN+U", "program": "dft", "energy_above_hull_meV_per_atom": 14, "magnetic_order": "ferrimagnetic"}, "notes_on_the_results": {"notes": ["Every transition is moved up by 0.97 eV, which makes the least direct gap 2.88 eV, as in HSE06. That is also its band gap, to within 0.02 eV.", "The transition across r²SCAN+U's least direct gap, at Γ, is weak: its Kane energy 2|p|²/m is 0.05 eV, as a mean over polarisations (0.08 across c and 0.00 along c). That is summed over the 2 transitions within about 0.03 eV of the lowest. The first transition at that point whose mean Kane energy is 1 eV or more lies 1.63 eV higher.", "The polarisations' onsets lie close together: their spread, from where one reaches 1 per μm to where all do, is 0.01 eV.", "Up to 10 eV, the mean ε₂, smoothed by 0.1 eV, has peaks of 4.1 at 3.7 eV, 4.7 at 5.0 eV and 4.9 at 8.5 eV.", "Sunlight (AM1.5G) offers 2.6 mA/cm² above the band gap of 2.87 eV, of which a film 500 nm thick on a mirror, with no reflection at its front, absorbs 2.3. With only the radiative loss of a perfect absorber with that gap, a film's efficiency would be 5.4%.", "The remaining notes are on the crystal's structure and ground state.", "The crystal lies 14 meV per atom above another structure of this formula, a measured one (COD 1563129) in space group Cmce."]}, "run_times": {"this_property": ["HSE06 single point with band energies (39 atoms, 3×3×3 k-mesh, bands at 5 k-points, spin-polarised): 3.1 min on 32 vCPUs (Intel Xeon).", "r²SCAN+U single point with independent-particle optics (39 atoms, 100 k-points, 50-point k-mesh for the optics, 363 bands, k·p interpolation between the k-points, spin-polarised): 2.2 min on 16 vCPUs (AMD EPYC).", "r²SCAN+U single point with independent-particle optics (39 atoms, 100 k-points, 1 k-point for the optics, 129 empty bands, spin-polarised): 4.5 min on 16 vCPUs (Intel Xeon).", "Together these used 3.4 vCPU-hours."]}}